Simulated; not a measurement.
{"formula": "Cd2ScSbO6", "space_group": "R3", "property": "Bader charges", "method": {"name": "r²SCAN, with Bader's analysis of the density", "program": "our DFT code", "known_error": "In our tests on over 100 crystals, our DFT code's and VASP's mean charges of an element differed by 0.01 e in the median, and by about 0.3 e at most, in perchlorates, where our DFT code's match a calculation with all the electrons."}, "notes": ["A Bader charge is not an oxidation state: in a salt it's usually smaller, and in an alloy it also counts how the atoms share the space.", "Our own script averages the atoms' charges, and gives any maximum of the density on a bond between two like atoms of a non-metal or metalloid to those atoms.", "The values leave out spin–orbit coupling.", "The remaining notes are on the crystal's structure and ground state.", "The gap in r²SCAN is typically 20 to 30% too narrow, by our tests."], "structure": {"cell": {"a": 5.494, "c": 13.991}, "sites": [["Cd", "3a", 0, 0, 0], ["Cd", "3a", 0, 0, 0.4973], ["Sc", "3a", 0, 0, 0.23], ["Sb", "3a", 0, 0, 0.7271], ["O", "9b", 0.0025, 0.3987, 0.4691], ["O", "9b", 0.0735, 0.7191, 0.3065]], "relaxed_in": "r²SCAN", "starting_structure": "a calculated one from the Alexandria database"}, "values": {"mean_charges_e": {"Cd": 1.32, "Sc": 2.14, "Sb": 3.07, "O": -1.31}, "mean_basin_volumes_Å3": {"Cd": 14.5, "Sc": 8.3, "Sb": 8.8, "O": 12.6}}, "ground_state": {"method": "r²SCAN", "program": "our DFT code", "energy_above_hull_meV_per_atom": 0, "magnetic_order": "none"}, "run_times": {"this_property": ["Our DFT code, r²SCAN single point with Bader charges (10 atoms, 7×7×7 k-mesh): 18 s on 4 vCPUs (Intel Xeon)."]}}